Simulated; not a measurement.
{"formula": "MoMnGa", "space_group": "I4mm", "property": "Bader charges", "method": {"name": "r²SCAN, with Bader's analysis of the density", "program": "our DFT code", "known_error": "In our tests on over 100 crystals, our DFT code's and VASP's mean charges of an element differed by 0.01 e in the median, and by about 0.3 e at most, in perchlorates, where our DFT code's match a calculation with all the electrons."}, "notes": ["A Bader charge is not an oxidation state: in a salt it's usually smaller, and in an alloy it also counts how the atoms share the space.", "Our own script averages the atoms' charges, and gives any maximum of the density on a bond between two like atoms of a non-metal or metalloid to those atoms.", "Electrons between the atoms, as in an electride, count as an atom's unless the density has a maximum there.", "The remaining notes are on the crystal's structure and ground state.", "r²SCAN can give a metal moments that are too large, or that the real one lacks, and can choose the wrong order.", "r²SCAN's large moments on Mn made several metals' volumes over 5% too large in our tests."], "caution": "The crystal's structure or ground state is in some doubt; see the notes after the results.", "values": {"mean_charges_e": {"Mo": -0.03, "Mn": 0.25, "Ga": -0.22}, "mean_basin_volumes_Å3": {"Mo": 16.6, "Mn": 12.1, "Ga": 14.4}}, "structure": {"cell": {"a": 3.183, "c": 8.502}, "sites": [["Mo", "2a", 0, 0, 0], ["Mn", "2a", 0, 0, 0.3377], ["Ga", "2a", 0, 0, 0.6745]], "relaxed_in": "r²SCAN", "starting_structure": "a calculated one from the Alexandria database"}, "ground_state": {"method": "r²SCAN", "program": "our DFT code", "energy_above_hull_meV_per_atom": 144, "magnetic_order": "antiferromagnetic"}, "notes_on_the_results": {"notes": ["The remaining notes are on the crystal's structure and ground state.", "In its magnetic order, a distortion shifts atoms by up to 0.02 Å, which is averaged out in the structure that is given."]}, "run_times": {"this_property": ["Our DFT code, r²SCAN single point with Bader charges (12 atoms, 1,350 k-points, spin-polarised): 2.5 min on 16 vCPUs (Intel Xeon)."]}}